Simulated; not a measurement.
{"formula": "La4Pt3Cu", "space_group": "Pmm2", "property": "electric field gradients and quadrupole couplings", "method": {"name": "r²SCAN", "program": "dft", "known_error": "These runs use's own PAW data, which differ from the ground state's."}, "notes": ["The gradients are for atoms at rest. Vzz is the tensor's principal value of largest size. A coupling is the size of eQVzz/h, for the isotope's tabulated quadrupole moment Q (Stone, IAEA, INDC(NDS)-0833, 2021). A site's number counts its element's sites in the structure's order.", "Spin–orbit coupling is left out, which can move the gradients at and beside Pt. In our tests it moved some heavy elements' by next to nothing, and Bi's in Bi₂Se₃ by over half."], "caution": "Some of these results are doubtful; see the notes after them.", "values": {"sites": {"La1": {"Vzz_1e21_V_per_m2": -2.48, "asymmetry": 0.61, "isotope": "139La", "quadrupole_coupling_size_MHz": 12.4, "highest_NQR_line_MHz": 2.55}, "La2": {"Vzz_1e21_V_per_m2": 4.36, "asymmetry": 0.13, "isotope": "139La", "quadrupole_coupling_size_MHz": 21.7, "highest_NQR_line_MHz": 4.64}, "La3": {"Vzz_1e21_V_per_m2": 3.54, "asymmetry": 0.07, "isotope": "139La", "quadrupole_coupling_size_MHz": 17.6, "highest_NQR_line_MHz": 3.78}, "La4": {"Vzz_1e21_V_per_m2": 6.08, "asymmetry": 0.06, "isotope": "139La", "quadrupole_coupling_size_MHz": 30.3, "highest_NQR_line_MHz": 6.49}, "Pt1": {"Vzz_1e21_V_per_m2": 13.2, "asymmetry": 0.03, "Vzz_axis": "along a"}, "Pt2": {"Vzz_1e21_V_per_m2": 13.0, "asymmetry": 0.29, "Vzz_axis": "along a"}, "Pt3": {"Vzz_1e21_V_per_m2": 21.6, "asymmetry": 0.45, "Vzz_axis": "along a"}, "Cu": {"Vzz_1e21_V_per_m2": 4.3, "asymmetry": 0.36, "isotope": "63Cu", "quadrupole_coupling_size_MHz": 22.9, "highest_NQR_line_MHz": 11.7}}}, "structure": {"cell": {"a": 3.998, "b": 4.545, "c": 11.156}, "sites": [["La", "1a", 0, 0, 0], ["La", "1b", 0, 0.5, 0.2722], ["La", "1c", 0.5, 0, 0.4981], ["La", "1d", 0.5, 0.5, 0.7655], ["Pt", "1a", 0, 0, 0.7284], ["Pt", "1b", 0, 0.5, 0.5412], ["Pt", "1c", 0.5, 0, 0.2114], ["Cu", "1d", 0.5, 0.5, 0.0596]], "relaxed_in": "r²SCAN", "starting_structure": "a calculated one from the Alexandria database"}, "ground_state": {"method": "r²SCAN", "program": "dft", "energy_above_hull_meV_per_atom": 8, "magnetic_order": "none"}, "notes_on_the_results": {"notes": ["By Löwdin's projections in the DFT code, Pt1's d orbitals hold 9.00 electrons, and dxy + dx²−y² − (dxz + dyz)/2 − dz² is −0.03, with z along the axis of Vzz; Pt2's d orbitals hold 9.00 electrons, and dxy + dx²−y² − (dxz + dyz)/2 − dz² is −0.03, with z along the axis of Vzz; Pt3's d orbitals hold 9.02 electrons, and dxy + dx²−y² − (dxz + dyz)/2 − dz² is −0.02, with z along the axis of Vzz. These counts move charge from anions to cations, so they compare only between sites with like neighbours, and to about 0.03 electron. A positive imbalance makes Vzz more positive, but uneven p orbitals, which aren't counted, often outweigh it.", "The gradient at Pt1, Pt2 and Pt3 is what is left of large parts that cancel.", "At La1, La2, La3, La4 and Cu, a coarser mesh of k-points may change the gradient by up to a quarter, or by 0.04 × 10²¹ V/m² where it is small.", "We haven't compared a gradient at Pt1, Pt2 and Pt3 with measurement, so the known error doesn't cover it.", "The remaining notes are on the crystal's structure and ground state.", "Learned potentials relaxed some other structures of this formula and put them higher, and DFT didn't calculate them, so one may still be lower."]}, "run_times": {"this_property": ["r²SCAN single point with electric field gradients (8 atoms, 1,950 k-points): 1.7 min on 16 vCPUs (Intel Xeon).", "r²SCAN single point with electric field gradients on a coarser k-mesh as a check (8 atoms, 880 k-points): 76 s on 4 vCPUs (Intel Xeon).", "r²SCAN single point (8 atoms, 432 k-points): 66 s on 4 vCPUs (AMD EPYC).", "Together these used 36 vCPU-minutes."]}}